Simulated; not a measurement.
{"series": "Core levels after a step on several surfaces: Sn(NMe₂)₄ dissociates at its bond to NMe₂", "what_changes": "the surface", "about": "These values are gathered from the members' own records, and the series may have further members that aren't given here. A pair of members is compared in the methods that have both. The methods disagree on it if two put it in opposite orders, each by more than any stated margin, and it's otherwise too close to tell if one is within that margin. Signs are counted likewise. A percentage is null where the mean size is within the margin. Agreement between methods doesn't show that they're right.", "quantities": [{"quantity": "Sn 3d5/2 binding energy from the clean face's vacuum level, in eV", "methods_and_checks": ["Plane-wave PAW DFT in VASP 6.6.1, as the difference of total energies with and without a core hole, corrected on a surface for the hole's periodic images. Each functional takes the same structure, which r²SCAN+rVV10 in our DFT code relaxed, mostly from a learned potential's proposal. Each element's binding energies are tied to one measured line, so the functionals' agreement on their size shows little, and it's their changes between members that test them. The runs have a frozen core, and on our test molecules r²SCAN's 2p shifts of Al, Si, P and S were on average 6 to 7% larger than all-electron PySCF's, by up to 0.6 eV, and some metals' were off by as large a share or more. A small shift whose initial- and final-state parts nearly cancel can be off by a larger one. A member with unlike atoms of an element gives the sort that its note names. Unless the quantity names an element, that atom can be of another element from one member to the next, as the one that binds comes first. Outside metals each face has its own zero, its vacuum level, so a change of binding energy between faces includes that of their potentials, and spectra wouldn't show it as it stands. Members can differ in their site and coverage, and their own records have the known errors."], "members": [{"member": "bare Ge(100), with buckled dimers (p(2×2))", "note": "3d5/2 of Sn in C6H18N3Sn, bonded to 3 N, and to Ge of the surface; its own record has a doubt; its sort is unchecked against measurements. Its energy was slow to settle, probably as electrons drifted into a level that the hole pulls down, so every functional's value may include some or all of that transfer.", "HSE06": 491.66, "PBEsol": 491.21}, {"member": "bare monoclinic HfO₂(-111)", "note": "3d5/2 of Sn in C6H18N3Sn, bonded to 3 N, and to 2 O of the surface; its sort is unchecked against measurements", "r²SCAN": 492.1, "HSE06": 492.25, "PBEsol": 491.87}, {"member": "bare wurtzite ZnO(10-10)", "note": "3d5/2 of Sn in C6H18N3Sn, bonded to 3 N, and to 2 O of the surface; its sort is unchecked against measurements", "r²SCAN": 492.11, "HSE06": 492.32, "PBEsol": 491.84}]}, {"quantity": "N 1s binding energy from the clean face's vacuum level, in eV", "methods_and_checks": ["Plane-wave PAW DFT in VASP 6.6.1, as the difference of total energies with and without a core hole, corrected on a surface for the hole's periodic images. Each functional takes the same structure, which r²SCAN+rVV10 in our DFT code relaxed, mostly from a learned potential's proposal. Each element's binding energies are tied to one measured line, so the functionals' agreement on their size shows little, and it's their changes between members that test them. The runs have a frozen core, and on our test molecules r²SCAN's 2p shifts of Al, Si, P and S were on average 6 to 7% larger than all-electron PySCF's, by up to 0.6 eV, and some metals' were off by as large a share or more. A small shift whose initial- and final-state parts nearly cancel can be off by a larger one. A member with unlike atoms of an element gives the sort that its note names. Unless the quantity names an element, that atom can be of another element from one member to the next, as the one that binds comes first. Outside metals each face has its own zero, its vacuum level, so a change of binding energy between faces includes that of their potentials, and spectra wouldn't show it as it stands. Members can differ in their site and coverage, and their own records have the known errors."], "members": [{"member": "bare Ge(100), with buckled dimers (p(2×2))", "note": "1s of N in C6H18N3Sn, bonded to 2 C and Sn, and to Ge of the surface; its sort is unchecked against measurements", "r²SCAN": 404.03, "HSE06": 404.06, "PBEsol": 404.05}, {"member": "bare monoclinic HfO₂(-111)", "note": "1s of N in C2H6N, bonded to 2 C, and to Hf of the surface; its sort is unchecked against measurements", "r²SCAN": 402.13, "HSE06": 402.14, "PBEsol": 402.34}, {"member": "bare wurtzite ZnO(10-10)", "note": "1s of N in C2H6N, bonded to 2 C, and to 2 Zn of the surface; its sort is unchecked against measurements", "r²SCAN": 403.0, "HSE06": 403.01, "PBEsol": 403.22}], "agreement": {"margin": 0.1, "all methods": {"on_each_member's_sign": {"agree": 3, "disagree": 0}, "on_each_pair's_order": {"agree": 3, "disagree": 0}}, "HSE06 against r²SCAN": {"on_each_member's_sign": {"agree": 3, "disagree": 0}, "on_each_pair's_order": {"agree": 3, "disagree": 0}, "mean_difference": 0.0167, "mean_absolute_difference_as_percent_of_the_mean_size": 0.0, "mean_absolute_difference_in_changes_between_members_as_percent_of_their_mean_size": 1.1}, "PBEsol against r²SCAN": {"on_each_member's_sign": {"agree": 3, "disagree": 0}, "on_each_pair's_order": {"agree": 3, "disagree": 0}, "mean_difference": 0.15, "mean_absolute_difference_as_percent_of_the_mean_size": 0.0, "mean_absolute_difference_in_changes_between_members_as_percent_of_their_mean_size": 10.5}}}, {"quantity": "C 1s binding energy from the clean face's vacuum level, in eV", "methods_and_checks": ["Plane-wave PAW DFT in VASP 6.6.1, as the difference of total energies with and without a core hole, corrected on a surface for the hole's periodic images. Each functional takes the same structure, which r²SCAN+rVV10 in our DFT code relaxed, mostly from a learned potential's proposal. Each element's binding energies are tied to one measured line, so the functionals' agreement on their size shows little, and it's their changes between members that test them. The runs have a frozen core, and on our test molecules r²SCAN's 2p shifts of Al, Si, P and S were on average 6 to 7% larger than all-electron PySCF's, by up to 0.6 eV, and some metals' were off by as large a share or more. A small shift whose initial- and final-state parts nearly cancel can be off by a larger one. A member with unlike atoms of an element gives the sort that its note names. Unless the quantity names an element, that atom can be of another element from one member to the next, as the one that binds comes first. Outside metals each face has its own zero, its vacuum level, so a change of binding energy between faces includes that of their potentials, and spectra wouldn't show it as it stands. Members can differ in their site and coverage, and their own records have the known errors."], "members": [{"member": "bare Ge(100), with buckled dimers (p(2×2))", "note": "1s of C in C6H18N3Sn, bonded to 3 H and N; its sort is unchecked against measurements", "r²SCAN": 290.83, "HSE06": 290.82, "PBEsol": 290.69}, {"member": "bare monoclinic HfO₂(-111)", "note": "1s of C in C6H18N3Sn, bonded to 3 H and N; the mean of 1 at 290.67 and 5 at 291.17 in r²SCAN; its sort is unchecked against measurements", "r²SCAN": 291.09, "HSE06": 291.14, "PBEsol": 291.02}, {"member": "bare wurtzite ZnO(10-10)", "note": "1s of C in C6H18N3Sn, bonded to 3 H and N; its sort is unchecked against measurements", "r²SCAN": 291.32, "HSE06": 291.4, "PBEsol": 291.25}], "agreement": {"margin": 0.1, "all methods": {"on_each_member's_sign": {"agree": 3, "disagree": 0}, "on_each_pair's_order": {"agree": 3, "disagree": 0}}, "HSE06 against r²SCAN": {"on_each_member's_sign": {"agree": 3, "disagree": 0}, "on_each_pair's_order": {"agree": 3, "disagree": 0}, "mean_difference": 0.04, "mean_absolute_difference_as_percent_of_the_mean_size": 0.0, "mean_absolute_difference_in_changes_between_members_as_percent_of_their_mean_size": 18.4}, "PBEsol against r²SCAN": {"on_each_member's_sign": {"agree": 3, "disagree": 0}, "on_each_pair's_order": {"agree": 3, "disagree": 0}, "mean_difference": -0.0933, "mean_absolute_difference_as_percent_of_the_mean_size": 0.0, "mean_absolute_difference_in_changes_between_members_as_percent_of_their_mean_size": 14.3}}}, {"quantity": "shift from the substrate's own line, of a surface atom that the species has changed, in eV", "methods_and_checks": ["Plane-wave PAW DFT in VASP 6.6.1, as the difference of total energies with and without a core hole, corrected on a surface for the hole's periodic images. Each functional takes the same structure, which r²SCAN+rVV10 in our DFT code relaxed, mostly from a learned potential's proposal. Each element's binding energies are tied to one measured line, so the functionals' agreement on their size shows little, and it's their changes between members that test them. The runs have a frozen core, and on our test molecules r²SCAN's 2p shifts of Al, Si, P and S were on average 6 to 7% larger than all-electron PySCF's, by up to 0.6 eV, and some metals' were off by as large a share or more. A small shift whose initial- and final-state parts nearly cancel can be off by a larger one. A member with unlike atoms of an element gives the sort that its note names. Unless the quantity names an element, that atom can be of another element from one member to the next, as the one that binds comes first. Outside metals each face has its own zero, its vacuum level, so a change of binding energy between faces includes that of their potentials, and spectra wouldn't show it as it stands. Members can differ in their site and coverage, and their own records have the known errors."], "members": [{"member": "bare Ge(100), with buckled dimers (p(2×2))", "note": "3d5/2 of surface Ge bonded to 3 Ge, and to N of the species; its sort is unchecked against measurements", "r²SCAN": 0.36, "HSE06": 0.41, "PBEsol": 0.3}, {"member": "bare TiN(100)", "note": "2p3/2 of surface Ti bonded to 5 N, and to N of the species; its sort is unchecked against measurements", "r²SCAN": 0.32, "RPBE": 0.26, "PBEsol": 0.26}, {"member": "bare monoclinic HfO₂(-111)", "note": "4f7/2 of surface Hf bonded to 6 O, and to N of the species; its sort is unchecked against measurements", "r²SCAN": 0.03, "HSE06": 0.06, "PBEsol": 0.02}, {"member": "bare wurtzite ZnO(10-10)", "note": "2p3/2 of surface Zn bonded to 3 O, and to N of the species; the mean of 2 at -0.08 and 2 at 0.56 in r²SCAN; its sort is unchecked against measurements", "r²SCAN": 0.24, "HSE06": 0.26, "PBEsol": 0.22}], "agreement": {"margin": 0.1, "all methods": {"on_each_member's_sign": {"agree": 3, "disagree": 0, "too_close_to_tell": 1}, "on_each_pair's_order": {"agree": 3, "disagree": 0, "too_close_to_tell": 3}}, "PBEsol against r²SCAN": {"on_each_member's_sign": {"agree": 3, "disagree": 0, "too_close_to_tell": 1}, "on_each_pair's_order": {"agree": 3, "disagree": 0, "too_close_to_tell": 3}, "mean_difference": -0.0375, "mean_absolute_difference_as_percent_of_the_mean_size": 15.8, "mean_absolute_difference_in_changes_between_members_as_percent_of_their_mean_size": 17.8}, "HSE06 against r²SCAN": {"on_each_member's_sign": {"agree": 2, "disagree": 0, "too_close_to_tell": 1}, "on_each_pair's_order": {"agree": 3, "disagree": 0}, "mean_difference": 0.0333, "mean_absolute_difference_as_percent_of_the_mean_size": 15.9, "mean_absolute_difference_in_changes_between_members_as_percent_of_their_mean_size": 9.1}}}]}